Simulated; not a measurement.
{"step": "Si–Si + HCl → Si–Cl + H–Si", "site": "a vacancy of O", "place": "1.4 Å into the Si from interface 1, Si(001) under SiO₂", "stack": "SiO₂ on Si(001) (model 2)", "series": ["the reactions of one O vacancy (at O238, a vacancy of O) in a stack of SiO₂ on Si(001) (model 2), by the reagent"], "model": "The clean cell has 257 atoms and is 12.2 × 12.2 Å in the plane. It repeats 18 Å of Si and 12 Å of amorphous SiO₂, with no vacuum. In the plane the Si has r²SCAN's lattice constant (a = 5.444 Å). The film is one small, fully bonded network of about 2.2 g/cm³, which stands in for the glass. The channel's atoms with one, two and three bonds to O number 5, 4 and 3 at interface 1, and 3, 4 and 5 at interface 2. The cell is one of 48 networks that were annealed by switching bonds under a model of springs, with six H atoms on chosen sorts of site. The learned potential PET-MAD relaxed the lowest, and r²SCAN chose among eight for a low energy, a clean gap, a small field in the channel and a usual density. The cell was aged until 47 anneals and pushes with PET-MAD proposed nothing that r²SCAN put 0.01 eV lower. r²SCAN then relaxed its atoms and its period. A real interface has many local structures, and this is only one.", "method": "Plane-wave PAW DFT in our DFT code, with waves that fade out about a cutoff of 510 eV and end at 561, the one k-point (¼, ¼, ¼) and 0.01 eV of Gaussian smearing. A model of springs sketched routes for this step, with its possible partners and the sides from which they meet. A learned potential followed those, and proposed 3 routes. The meta-GGA r²SCAN took a single point at each one's top, and relaxed the ends of each, with all atoms free in a fixed lattice. It ran a climbing-image nudged elastic band of five inner images on 2 of them, and the one with about the lowest top is given, with a preference for the named bonds and for low ends. The screened hybrid HSE06 then relaxed that route's ends and band again. The values in the double range-separated hybrid HISS are single points on HSE06's structures. The values in r²SCAN+rVV10 and the GGA RPBE are single points on r²SCAN's structures. The periodic images of each stage's fitted dipole are removed by this study's own model of layered dielectrics. Every functional's start, top and end were solved with a search for lower electronic states. This is one step at one site of one model, and another mechanism can be lower. The energies have no vibrations, tunnelling or temperature.", "known_errors": "Against 10 measured activation energies of H₂'s reaction with dangling bonds and of the H's loss, with zero-point terms, HSE06 was 0.35 eV off on average (16% of their size). That missed our marks, but beat predicting no change between like cases. The others' mean misses were: HISS 0.36 eV (17%), r²SCAN 0.39 eV (18%). At the Si and Ge of a channel, its barriers counted from H₂ in the gas were on average 0.33 eV too low (21%), and its energies to free an H atom 0.48 eV too high (18%). Some of the measured barriers count from H₂ dissolved in the oxide, which could move that first error by 0.1 eV (6%) either way. Those are all in Si, SiGe, SiC or SiO₂, and no other material's, passivant's or step's energy was checked. In 162 cases drawn at random, a wider search from another seed found a top over 0.1 eV lower in r²SCAN for 11, by up to 1.05 eV (65% of its barrier). In 124 cases, VASP's r²SCAN barrier on the same structures differed by 0.01 eV on average (0.9%). A site alone was relaxed once from the clean stack's structure, with no search for lower forms. ", "notes": ["In HSE06 and r²SCAN an atom over 5 Å away moves by over 0.4 Å between the ends, so the energies may include a change in the stack itself."], "conventions": "The reaction energy is the end's less the start's. Each is this route's own local minimum, with the reactants or the products side by side, and their lowest form can lie well under it. Atoms keep their numbers in the clean stack, but for added ones and the site's own H, which follow those, and z runs across the layers. Each near atom is given in one periodic image, so a bond may cross the cell's edge. An IAO charge is an atom's charge in our DFT code's intrinsic atomic orbitals.", "bonds_in_HSE06": {"broken": ["Si5–Si128", "Cl258–H259"], "formed": ["Si5–H259", "Si128–Cl258"]}, "barrier_eV": {"HSE06": 1.54, "HISS": 1.66, "r²SCAN": 1.34, "r²SCAN+rVV10": 1.3, "RPBE": 1.5}, "reverse_barrier_eV": {"HSE06": 1.46, "HISS": 1.65, "r²SCAN": 1.36, "r²SCAN+rVV10": 1.34, "RPBE": 1.3}, "reaction_energy_eV": {"HSE06": 0.08, "HISS": 0.01, "r²SCAN": -0.02, "r²SCAN+rVV10": -0.04, "RPBE": 0.2}, "eV over the neutral site alone and HCl in the gas": {"start": {"HSE06": 0.14, "HISS": 0.08, "r²SCAN": -0.07, "r²SCAN+rVV10": -0.34, "RPBE": 0.53}, "top": {"HSE06": 1.68, "HISS": 1.74, "r²SCAN": 1.27, "r²SCAN+rVV10": 0.96, "RPBE": 2.03}, "end": {"HSE06": 0.22, "HISS": 0.09, "r²SCAN": -0.09, "r²SCAN+rVV10": -0.37, "RPBE": 0.73}}, "agreement_of_the_functionals": {"spread_of_the_barrier": "0.36 eV, or 23% of HSE06's barrier", "all_give_the_reaction_energy_one_sign": false}, "paths": {"HSE06": {"distance_along_it_angstrom": [0.0, 1.67, 3.36, 5.37, 7.14, 8.93, 11.26], "uncorrected_energy_eV": [0.0, 0.15, 0.63, 0.92, 0.75, 1.54, 0.07], "lengths_angstrom": {"Si5–Si128": [2.44, 2.44, 2.45, 2.47, 2.49, 2.82, 3.57], "Si5–H259": [6.29, 5.9, 4.88, 3.91, 2.65, 1.94, 1.49], "Si128–Cl258": [6.08, 5.89, 5.11, 3.77, 3.14, 2.96, 2.13], "Cl258–H259": [1.29, 1.28, 1.29, 1.29, 1.31, 1.7, 2.55]}}, "r²SCAN": {"distance_along_it_angstrom": [0.0, 1.53, 4.22, 6.08, 6.76, 8.42, 10.71], "uncorrected_energy_eV": [0.0, 0.13, 0.83, 0.73, 0.72, 1.35, -0.02], "lengths_angstrom": {"Si5–Si128": [2.45, 2.45, 2.47, 2.49, 2.51, 2.83, 3.57], "Si5–H259": [6.26, 5.89, 4.3, 3.13, 2.7, 1.98, 1.49], "Si128–Cl258": [6.06, 5.91, 4.45, 3.39, 3.27, 3.0, 2.14], "Cl258–H259": [1.29, 1.29, 1.28, 1.29, 1.29, 1.72, 2.56]}}}, "hydrogen's_vibrations_in_r²SCAN": {"moving_atoms_with_all_others_held": ["H259"], "harmonic_modes_per_cm": {"start": [289, 412, 2766], "top": ["749i", 605, 1296], "end": [646, 895, 2080]}, "zero_point_energy_to_add_eV": {"barrier": {"H": -0.097, "D": -0.069}, "reverse_barrier": {"H": -0.107, "D": -0.075}, "reaction_energy": {"H": 0.01, "D": 0.007}}}, "rates": {"about": "Estimates as (kT/h) exp(−barrier/kT), with any zero-point term above, and with no entropy or tunnelling. They are for atoms that already lie as at that end, so the supply of a reactant isn't in them. A barrier under 0.15 eV has none, nor has a path with no top between its ends, or an end that is held or that lies over a dip. The isotope ratio is from the harmonic partition functions of the modes above. An error of 0.1 eV is a factor of 18 at 125 °C, and of 6 at 400 °C.", "forward at 125 °C": {"log10_per_second": {"HSE06": -5.3, "HISS": -6.9, "r²SCAN": -2.8, "r²SCAN+rVV10": -2.3, "RPBE": -4.8}, "spread_in_decades": 4.6, "rate_over_that_with_D_for_every_moving_H": 2.9}, "forward at 400 °C": {"log10_per_second": {"HSE06": 2.3, "HISS": 1.4, "r²SCAN": 3.8, "r²SCAN+rVV10": 4.1, "RPBE": 2.6}, "spread_in_decades": 2.7, "rate_over_that_with_D_for_every_moving_H": 2.1}, "reverse at 125 °C": {"log10_per_second": {"HSE06": -4.2, "HISS": -6.6, "r²SCAN": -2.9, "r²SCAN+rVV10": -2.7, "RPBE": -2.2}, "spread_in_decades": 4.4, "rate_over_that_with_D_for_every_moving_H": 2.6}, "reverse at 400 °C": {"log10_per_second": {"HSE06": 3.0, "HISS": 1.6, "r²SCAN": 3.8, "r²SCAN+rVV10": 3.9, "RPBE": 4.2}, "spread_in_decades": 2.6, "rate_over_that_with_D_for_every_moving_H": 1.8}}, "electrons_in_HSE06": {"gap of Si, eV": 1.13, "start": {"iao_charges": {"Cl258": -0.23, "H259": 0.23, "Si5": 0.57, "Si128": -0.14}, "localised orbitals over the valence edge of Si": [{"eV": -3.35, "spin": "both", "filling": 1.0, "largest_shares": {"Cl258": 0.54}}, {"eV": -3.25, "spin": "both", "filling": 1.0, "largest_shares": {"Cl258": 0.61}}]}, "top": {"iao_charges": {"Cl258": -0.43, "H259": 0.08, "Si5": 0.65, "Si128": 0.0}}, "end": {"iao_charges": {"Cl258": -0.29, "H259": -0.17, "Si5": 0.67, "Si128": 0.22}}}, "ends_in_HSE06": {"start": [{"atom": "Cl258", "bonds_angstrom": {"H259": 1.286}}, {"atom": "H259", "bonds_angstrom": {"Cl258": 1.286}}, {"atom": "Si5", "bonds_angstrom": {"O226": 1.64, "Si111": 2.441, "Si128": 2.445, "Si120": 2.478}, "bond_angles_degrees": [98.5, 110.0, 110.3, 112.2, 112.6, 112.6]}, {"atom": "Si128", "bonds_angstrom": {"Si131": 2.335, "Si119": 2.348, "Si114": 2.386, "Si5": 2.445}, "bond_angles_degrees": [95.0, 98.5, 105.9, 108.8, 112.6, 135.9]}], "end": [{"atom": "Cl258", "bonds_angstrom": {"Si128": 2.129}}, {"atom": "H259", "bonds_angstrom": {"Si5": 1.485}}, {"atom": "Si5", "bonds_angstrom": {"H259": 1.485, "O226": 1.63, "Si120": 2.367, "Si111": 2.431}, "bond_angles_degrees": [94.7, 95.4, 107.7, 112.5, 118.1, 122.0]}, {"atom": "Si128", "bonds_angstrom": {"Cl258": 2.129, "Si131": 2.307, "Si114": 2.336, "Si119": 2.395}, "bond_angles_degrees": [86.6, 103.3, 108.7, 112.1, 116.5, 126.4]}]}, "near_atoms_in_HSE06_angstrom": {"start": {"H259": [2.48, -2.22, 2.98], "Cl258": [2.6, -2.56, 4.22], "Si128": [-0.05, -1.03, -1.04], "Si5": [-1.13, 1.16, -0.91], "O226": [-1.3, 1.6, 0.66], "Si131": [0.84, -2.56, 0.49], "Si114": [1.96, -0.82, -2.31], "Si111": [0.62, 2.48, -1.98], "O191": [-0.01, -2.72, 1.86], "O221": [2.31, -2.02, 1.0], "Si119": [-1.73, -2.19, -2.2], "Si127": [2.69, 2.38, -0.7], "Si168": [3.7, 0.23, -1.05], "Si153": [-2.25, 2.65, 1.44], "Si102": [1.27, 0.93, -3.63], "O254": [2.49, 2.63, 0.92], "O207": [-1.01, 0.55, 3.87], "O202": [0.99, 1.96, 3.0], "Si122": [3.75, -1.35, 0.62], "Si120": [-3.27, 1.23, -2.15], "Si109": [-2.45, -0.43, -3.58], "Si154": [-0.79, -3.06, 3.22], "O235": [-0.61, -1.98, 4.38], "O211": [-2.19, 4.11, 0.76], "O179": [4.41, -0.86, 2.01], "Si91": [-0.58, 0.24, -4.87], "O256": [-4.81, 0.8, -1.58], "Si104": [2.53, -2.77, -3.5], "O198": [0.6, -0.09, 5.76], "O201": [-0.27, -4.48, 3.77], "O180": [2.69, -0.63, 7.08], "O210": [6.08, -2.5, 4.77], "O192": [4.5, -4.35, 5.82]}, "top, those over 0.1 Å from the start": {"H259": [0.0, 0.0, 0.0], "Cl258": [1.16, 0.14, 1.23], "Si128": [0.04, -1.32, -1.09], "Si5": [-1.22, 1.2, -0.91], "O226": [-1.54, 1.61, 0.63], "Si131": [0.94, -2.85, 0.45], "O191": [0.06, -2.92, 1.8], "O221": [2.48, -2.49, 0.83], "Si168": [3.69, 0.18, -0.96], "Si153": [-2.38, 2.67, 1.51], "O254": [2.57, 2.81, 0.94], "O207": [-0.9, 0.58, 3.83], "O202": [0.99, 2.31, 3.11], "Si122": [3.75, -1.49, 0.65], "O235": [-0.39, -1.96, 4.28], "O211": [-2.28, 4.12, 0.81], "O179": [4.28, -0.94, 2.08], "O192": [4.41, -4.25, 5.88]}, "end, those over 0.1 Å from the start": {"H259": [-0.98, 0.15, -1.29], "Cl258": [0.47, -0.23, 0.78], "Si128": [0.31, -1.57, -0.86], "Si5": [-1.43, 1.54, -1.02], "O226": [-1.69, 1.68, 0.58], "Si131": [1.16, -3.18, 0.56], "O191": [0.24, -3.15, 1.89], "O221": [2.63, -2.57, 0.96], "Si119": [-1.69, -2.14, -2.05], "Si168": [3.67, 0.18, -0.96], "Si153": [-2.43, 2.72, 1.54], "Si102": [1.2, 0.91, -3.54], "Si122": [3.82, -1.51, 0.66], "Si120": [-3.44, 1.37, -2.26], "Si109": [-2.46, -0.4, -3.48], "Si154": [-0.67, -3.16, 3.21], "O235": [-0.36, -2.01, 4.28], "O211": [-2.3, 4.17, 0.86], "O179": [4.36, -0.95, 2.08], "O256": [-4.91, 0.88, -1.6], "O201": [-0.34, -4.59, 3.9]}}, "other_routes_in_r²SCAN": ["Its top lies 0.06 eV over the given one's."], "run_times": ["r²SCAN relaxation in our DFT code (257 atoms): 65 s on 16 vCPUs (AMD EPYC).", "r²SCAN single point with a search for lower states in our DFT code, 5 runs (256 to 258 atoms): 107 to 192 s each on 16 vCPUs (AMD EPYC, Intel Xeon).", "sketches of the reaction's routes from a model of springs: 3 s on 2 vCPUs (Intel Xeon).", "searches for saddles and their ends with a learned potential, and not DFT (258 atoms): 79 s on one shared H100.", "r²SCAN single point in our DFT code, 3 runs (258 atoms): 82 to 91 s each on 16 vCPUs (AMD EPYC, AMD EPYC 9755).", "r²SCAN relaxation of a reaction's end in our DFT code, 7 runs (256 to 258 atoms): 71 to 522 s each on 16 vCPUs (AMD EPYC, Intel Xeon).", "r²SCAN elastic band in our DFT code, 2 runs (258 atoms): 1,257 to 1,688 s each on 16 vCPUs (Intel Xeon).", "HSE06 relaxation in our DFT code (257 atoms): 22 s on one H200.", "HSE06 single point with a search for lower states in our DFT code, 2 runs (256 to 257 atoms): 33 to 37 s each on one H200.", "HSE06 relaxation of a reaction's end in our DFT code, 3 runs (256 to 258 atoms): 257 to 894 s each on 16 vCPUs (AMD EPYC, Intel Xeon).", "HSE06 elastic band in our DFT code (258 atoms): 2,687 s on 32 vCPUs (Intel Xeon).", "HSE06 single point with a search for lower states in our DFT code, 3 runs (258 atoms): 611 to 1,037 s each on 32 vCPUs (AMD EPYC, Intel Xeon).", "HISS single point with a search for lower states in our DFT code, 3 runs (258 atoms): 698 to 1,172 s each on 32 vCPUs (AMD EPYC, Intel Xeon).", "HISS single point with a search for lower states in our DFT code, 2 runs (256 to 257 atoms): 46 to 66 s each on one H200.", "RPBE single point with a search for lower states in our DFT code, 5 runs (256 to 258 atoms): 87 to 230 s each on 16 vCPUs (AMD EPYC, Intel Xeon, Intel Xeon 6975P-C).", "r²SCAN+rVV10 single point with a search for lower states in our DFT code, 5 runs (256 to 258 atoms): 90 to 437 s each on 16 vCPUs (AMD EPYC, Intel Xeon).", "r²SCAN displacements of hydrogen in our DFT code, 3 runs (258 atoms): 187 to 339 s each on 16 vCPUs (Intel Xeon)."]}